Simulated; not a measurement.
{"formula": "CrRh3S4", "space_group": "P-43m", "property": "magnetic ground state among collinear orders", "method": {"name": "r²SCAN", "program": "dft", "known_error": "On metals of V to Ni other than oxides and halides in our tests, it told rightly whether a magnet has a net moment or is an antiferromagnet in 82 of 96, made strong magnets' net moments 14% too large on average, and gave moments to 13 of 22 that have no magnetic order. Its competing phases and elements may have used any of our builds. Put on one zero, their energies agreed within 0.13 meV per atom in nine of ten, but about one magnetic run in fifty ended in another state."}, "values": {"magnetic_order": "none", "kind_of_order_is_decided_in_this_method": true, "net_moment_μB_per_formula_unit": 0.0}, "structure": {"cell": {"a": 5.436}, "sites": [["Cr", "1a", 0, 0, 0], ["Rh", "3d", 0.5, 0, 0], ["S", "4e", 0.231, 0.231, 0.231]], "relaxed_in": "r²SCAN", "starting_structure": "a calculated one from the Alexandria database"}, "ground_state": {"method": "r²SCAN", "program": "dft", "energy_above_hull_meV_per_atom": 205}, "notes_on_the_results": {"notes": ["No lower state came from starting with parallel or opposed spins."]}}